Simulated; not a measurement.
{"formula": "Fe4CoIr5", "space_group": "Pmmm", "property": "Mössbauer parameters", "of": {"nucleus": "193Ir"}, "method": {"name": "r²SCAN", "program": "dft", "known_error": "These runs use the DFT code's usual PAW data, as the ground state did."}, "notes": ["The hyperfine field rests on the calculated magnetic order, leaves out its orbital and dipolar parts, which can be as large, and isn't given as a value. It has hardly been tested at this nucleus, and may be several times off.", "Spin–orbit coupling is left out, which can move the gradients at and beside Ir. In our tests it moved some heavy elements' by next to nothing, and Bi's in Bi₂Se₃ by over half.", "The gradients are those of the magnetic state, whose order, uneven filling of the orbitals or slight distortion can give a site a gradient or an asymmetry that the structure's symmetry forbids.", "The remaining notes are on the crystal's structure and ground state.", "r²SCAN puts the magnetic metals Cr, Fe and Co too low in energy beside many of their compounds, so one that has been made can seem unstable, most of all where that element is among its competing phases.", "r²SCAN can give a metal moments that are too large, or that the real one lacks, and can choose the wrong order."], "values": {"sites": {"Ir1": {"isomer_shift_mm_per_s": 0.4, "quadrupole_splitting_mm_per_s": 1.94, "Vzz_1e21_V_per_m2": 12.1, "asymmetry": 0.48, "Vzz_axis": "along b", "contact_hyperfine_field_T": null}, "Ir2": {"isomer_shift_mm_per_s": 0.47, "quadrupole_splitting_mm_per_s": 1.79, "Vzz_1e21_V_per_m2": 11.6, "asymmetry": 0.03, "Vzz_axis": "along b", "contact_hyperfine_field_T": null}, "Ir3": {"isomer_shift_mm_per_s": 0.42, "quadrupole_splitting_mm_per_s": 1.98, "Vzz_1e21_V_per_m2": 12.5, "asymmetry": 0.41, "Vzz_axis": "along b", "contact_hyperfine_field_T": null}}, "mean_isomer_shift_mm_per_s": 0.43}, "structure": {"cell": {"a": 2.786, "b": 3.421, "c": 13.89}, "sites": [["Fe", "2q", 0, 0, 0.1944], ["Fe", "2q", 0, 0, 0.3982], ["Co", "1a", 0, 0, 0], ["Ir", "1h", 0.5, 0.5, 0.5], ["Ir", "2t", 0.5, 0.5, 0.0983], ["Ir", "2t", 0.5, 0.5, 0.2985]], "relaxed_in": "r²SCAN", "starting_structure": "a calculated one from the Alexandria database"}, "ground_state": {"method": "r²SCAN", "program": "dft", "energy_above_hull_meV_per_atom": 28, "magnetic_order": "antiferromagnetic"}, "notes_on_the_results": {"notes": ["The parameters are for atoms at rest. Velocities are for the γ ray of 73 keV. The splitting has the sign of eQVzz, for the ground level's tabulated quadrupole moment Q of +751 mb (Stone, IAEA, INDC(NDS)-0833, 2021). A site's number counts its element's sites in the structure's order.", "At Ir1 the calculation gives a contact hyperfine field of zero.", "At Ir2 the calculation gives a contact hyperfine field of zero.", "At Ir3 the calculation gives a contact hyperfine field of zero.", "By Löwdin's projections in the DFT code, Ir1's d orbitals hold 8.12 electrons, and dxy + dx²−y² − (dxz + dyz)/2 − dz² is −0.10, with z along the axis of Vzz; Ir2's d orbitals hold 8.10 electrons, and dxy + dx²−y² − (dxz + dyz)/2 − dz² is −0.08, with z along the axis of Vzz; Ir3's d orbitals hold 8.11 electrons, and dxy + dx²−y² − (dxz + dyz)/2 − dz² is −0.10, with z along the axis of Vzz. These counts move charge from anions to cations, so they compare only between sites with like neighbours, and to about 0.03 electron. A positive imbalance makes Vzz more positive, but uneven p orbitals, which aren't counted, often outweigh it.", "The isomer shift is against Ir metal, from the density at the nucleus by a straight line that is fitted to the measured shifts of 7 sites. So few sites make the known error itself unsure, and five of them are complex ions, which we calculated in salts of our own choice.", "The remaining notes are on the crystal's structure and ground state.", "The crystal's relaxation began in space group P4/mmm with 10 atoms in the primitive cell, and didn't keep that symmetry."]}, "run_times": {"this_property": ["r²SCAN single point with electric field gradients (20 atoms, 756 k-points, spin-polarised): 6.1 min on 16 vCPUs (Intel Xeon).", "r²SCAN single point with electric field gradients on a coarser k-mesh as a check (20 atoms, 360 k-points, spin-polarised): 3.1 min on 16 vCPUs (Intel Xeon).", "r²SCAN single point (20 atoms, 360 k-points, spin-polarised): 3.2 min on 16 vCPUs (Intel Xeon).", "Together these used 3.3 vCPU-hours."]}}